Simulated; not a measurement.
{"material": "amorphous Ta₀.₇Dy₀.₃O₂.₂ on 4H-SiC", "family": "amorphous insulators on GaN and silicon carbide", "design": {"channel": "4H-SiC", "host": "Ta", "guest": "Dy", "share": 0.3, "nitrogen": 0}, "what": "band alignment of amorphous Ta₀.₇Dy₀.₃O₂.₂ on 4H-SiC(0001)", "method": "The line-up is the mean of 10 stacks in r²SCAN, and the insulator's edges are the median of 6 vibrating cells in dielectric-dependent PBE0. All were quenched with the learned potential PET-MAD. The channel's edges are HSE06's, with spin–orbit coupling. The code is our DFT code, but for the channel's lattice and spin–orbit shift and the permittivity, which are VASP's. The interfaces are abrupt, with no interlayer. A stack has a gap if r²SCAN gives it over 0.3 eV at its one k-point. The others are averaged in, and the barriers are unsound if they are the majority. The optical permittivity is from r²SCAN in VASP.", "check_against_measurements": {"summary": "Barriers for holes were compared with 18 photoemission values from three groups, mostly of simple oxides on GaN. A change of insulator within one group's values was 0.63 eV off, against 1.03 eV for predicting no change, but among the metal oxides alone it was hardly better than predicting no change. Barriers for electrons failed the same check (1.6 eV off, no better than no change), and oxynitrides, the interface's own dipole and the other properties are unchecked.", "properties": {"barrier for holes": {"bar": "missed, with an error in a change of 0.63 eV, where 0.5 was allowed and predicting no change gives 1.03", "least_change_taken_as_resolved": "0.65 eV"}}, "failed": {"barrier for electrons": "an error in a change of 1.63 eV, against a bar of 0.50 and 1.60 for predicting no change"}}, "known_limit": "Against 12 measured cases on GaN and SiC, ten of this method's conduction edges were within about 0.8 eV, as often high as low. MgO's was about 3 eV too low, and that of an oxide of Al and Ti 1.5 eV too high. So a change in the barrier for electrons between insulators was no better than predicting none. Where our DFT code holds a lanthanide's 4f shell in the core, it uses pslibrary's PAW files with an added f projector. That projector was set by agreement with VASP, so a repeat in VASP isn't wholly independent.", "caveats": ["The learned potential treated Dy as Y. DFT has Dy with its 4f shell in the core, so the edges leave out any 4f levels.", "By our own rule, a cell is partly crystallised if its cations' strongest Bragg peak is over half a perfect crystal's. Glassy ones have 0.15 to 0.4 of it, and some lie between.", "The hybrid's gaps of these glasses can miss those of real films by about 2 eV either way. Silica's is 9.9 eV against a measured 8.9 (Afanas'ev and Stesmans, 2000), and MgO's barriers on GaN are 2.3 eV for holes and 0.1 for electrons, against a measured 1.2 and 2.8 (Supardan and colleagues, 2019)."], "percent_of_stacks_with_a_gap": 100.0, "channel_gap_ev": 3.137, "values": {"electron_barrier_ev": 0.394, "hole_barrier_ev": 2.306, "insulator_gap_ev": 5.837, "density_g_cm3": 7.569, "optical_permittivity": 3.938}, "standard_errors_of_sampling": {"electron_barrier_ev": 0.127, "hole_barrier_ev": 0.125, "insulator_gap_ev": 0.137, "density_g_cm3": 0.137, "optical_permittivity": 0.079}, "partly_crystallised_but_counted_with_the_rest": {"stacks": "0 of 10", "cells_of_the_glass": "0 of 6"}, "definitions": "The barrier for holes is the channel's valence edge less the insulator's, and that for electrons is the insulator's conduction edge less the channel's. By our own rule, the glass's valence edge passes over one filled level for every 20 anions, which in oxides usually puts it 0.2 to 0.7 eV under the highest, and with nitrogen can put it further. Its conduction edge passes over up to as many empty levels that are spread over fewer than ten atoms.", "run_times": ["r²SCAN and HSE06 on the channel's crystal in our DFT code (8 atoms): 8 s on 16 vCPUs (Intel Xeon).", "melt, quench and vibrations of the glass with PET-MAD, 6 runs (96 atoms): 2,187 to 2,338 s each on 4 vCPUs (AMD EPYC).", "r²SCAN relaxation of the glass in our DFT code, 6 runs (96 atoms): 128 to 1,449 s each on 16 vCPUs (AMD EPYC, Intel Xeon).", "levels of the glass in our DFT code, once with HSE06 and twice with dielectric-dependent PBE0, 6 runs (96 atoms): 197 to 603 s each on 16 vCPUs (AMD EPYC, Intel Xeon).", "melt and quench of the insulator on the channel with PET-MAD, 10 runs (276 atoms): 785 to 4,200 s each on 16 vCPUs (AMD EPYC, Intel Xeon).", "r²SCAN relaxation of the stack in our DFT code, 10 runs (372 atoms): 225 to 740 s each on 16 vCPUs (Intel Xeon)."]}